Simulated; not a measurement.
{"formula": "NbNiGe", "space_group": "Pnma", "property": "plasma frequency and Fermi velocity", "method": {"name": "r²SCAN", "program": "The DFT code and BoltzTraP2 26.3.1", "known_error": "In our tests on 28 metals, its plasma frequencies missed the measured ones by 13% in the median and were mostly too high, most of all in the magnets Fe and FeSn, at 1.7 and 2.6 times the measured."}, "notes": ["BoltzTraP2 interpolated the bands from 525 irreducible k-points. The sums over the Fermi surface are at 300 K, without spin–orbit coupling. The plasma frequency is Drude's, unscreened. All electrons are taken to have one mean free path λ, which isn't calculated. Correlations that make electrons heavier are left out."], "structure": {"cell": {"a": 6.295, "b": 3.756, "c": 7.173}, "sites": [["Nb", "4c", 0.0168, 0.25, 0.1768], ["Ni", "4c", 0.1592, 0.25, 0.5704], ["Ge", "4c", 0.2826, 0.25, 0.8847]], "relaxed_in": "r²SCAN", "starting_structure": "a calculated one from the Materials Project"}, "values": {"plasma_frequency_eV": 2.61, "rms_fermi_velocity_1e5_m_per_s": 2.64, "resistivity_times_mean_free_path_1e-16_ohm_m2": 19.9, "lowest_plasma_frequency_eV": 2.12, "highest_plasma_frequency_eV": 3.08, "resistivity_times_mean_free_path_along_best_axis_1e-16_ohm_m2": 14.0, "resistivity_times_mean_free_path_along_worst_axis_1e-16_ohm_m2": 30.5}, "ground_state": {"method": "r²SCAN", "program": "dft", "energy_above_hull_meV_per_atom": 0, "magnetic_order": "none"}, "notes_on_the_results": {"notes": ["The plasma frequency is 3.08 eV along a, 2.54 along c and 2.12 along b, with a root mean square of 2.61.", "The resistivity times λ is 14.0 × 10⁻¹⁶ Ω m² along a, 21.6 along c and 30.5 along b, with a harmonic mean of 19.9."]}, "run_times": {"this_property": ["r²SCAN single point with band energies, 5 runs (12 atoms, 270 k-points): from 8 s (bands at 90 k-points) to 23 s (bands at 525 k-points) on 16 vCPUs (AMD EPYC), summing to 75 s.", "BoltzTraP2, band interpolation and Boltzmann transport, 3 runs (12 atoms, 6 bands): from 3 s (90 irreducible k-points) to 5 s (525 irreducible k-points) on 4 vCPUs (AMD EPYC), summing to 12 s.", "Together these used 21 vCPU-minutes."]}}